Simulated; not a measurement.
{"formula": "La8ZnAl2", "space_group": "Immm", "property": "plasma frequency and Fermi velocity", "method": {"name": "r²SCAN", "program": "The DFT code and BoltzTraP2 26.3.1", "known_error": "In our tests on 28 metals, its plasma frequencies missed the measured ones by 13% in the median and were mostly too high, most of all in the magnets Fe and FeSn, at 1.7 and 2.6 times the measured."}, "notes": ["BoltzTraP2 interpolated the bands from 2044 irreducible k-points. The sums over the Fermi surface are at 300 K, without spin–orbit coupling. The plasma frequency is Drude's, unscreened. All electrons are taken to have one mean free path λ, which isn't calculated. Correlations that make electrons heavier are left out."], "values": {"plasma_frequency_eV": 2.32, "rms_fermi_velocity_1e5_m_per_s": 2.42, "resistivity_times_mean_free_path_1e-16_ohm_m2": 23.7, "lowest_plasma_frequency_eV": 2.19, "highest_plasma_frequency_eV": 2.42, "resistivity_times_mean_free_path_along_best_axis_1e-16_ohm_m2": 22.3, "resistivity_times_mean_free_path_along_worst_axis_1e-16_ohm_m2": 26.3}, "structure": {"cell": {"a": 5.146, "b": 8.902, "c": 14.924}, "sites": [["La", "4g", 0, 0.3371, 0], ["La", "4i", 0, 0, 0.1431], ["La", "8l", 0, 0.2229, 0.3485], ["Zn", "2b", 0, 0.5, 0.5], ["Al", "4j", 0.5, 0, 0.3007]], "relaxed_in": "r²SCAN", "starting_structure": "a calculated one from the Alexandria database"}, "ground_state": {"method": "r²SCAN", "program": "dft", "energy_above_hull_meV_per_atom": 84, "magnetic_order": "none"}, "notes_on_the_results": {"notes": ["The plasma frequency is 2.42 eV along a, 2.35 along c and 2.19 along b, with a root mean square of 2.32. On their own k-mesh, these sums have 1.10 states per eV and atom at the Fermi level.", "The resistivity times λ is 22.3 × 10⁻¹⁶ Ω m² along a, 22.7 along c and 26.3 along b, with a harmonic mean of 23.7."]}, "run_times": {"this_property": ["r²SCAN single point with band energies, 10 runs (11 atoms, 135 k-points): from 13 s (bands at 51 k-points) to 47 s (bands at 1,022 k-points) on 16 vCPUs (AMD EPYC), summing to 4.8 min.", "BoltzTraP2, band interpolation and Boltzmann transport, 5 runs (11 atoms): from 4 s (11 bands, 112 irreducible k-points) to 32 s (11 bands, 2,044 irreducible k-points) on 4 vCPUs (AMD EPYC), summing to 53 s.", "Together these used 81 vCPU-minutes."]}}